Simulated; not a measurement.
{"property": "capture of carriers at a defect's level", "host": "Hf₀.₅Zr₀.₅O₂ in hafnia's polar orthorhombic form, with Hf and Zr in alternate (001) planes", "formula": "HfZrO4", "space_group": "Pc", "defect": "Fe on a site of Hf", "symbol": "Fe_Hf", "level": "(0/-1)", "series": ["Capture at the levels of Fe_Hf in Hf₀.₅Zr₀.₅O₂ in hafnia's polar orthorhombic form, with Hf and Zr in alternate (001) planes", "Capture at the (0/-1) level of Fe_Hf in Hf₀.₅Zr₀.₅O₂ in hafnia's polar orthorhombic form, with Hf and Zr in alternate (001) planes, alone and with a neighbouring defect", "Capture at the (0/-1) level of defects on a site of Hf in Hf₀.₅Zr₀.₅O₂ in hafnia's polar orthorhombic form, with Hf and Zr in alternate (001) planes", "Capture at the (0/-1) level of Fe on a cation's site, in several hosts"], "method": "Every value is calculated by DFT, and not measured, in our plane-wave PAW DFT code. Each is under its method's name: the screened hybrid HSE06; DD-r²SCAN, which is r²SCAN with a share of 1/ε∞ = 0.205 of unscreened exact exchange; the middle-range hybrid HISS; or plain r²SCAN, whose gap is too narrow. The cell has 144 sites, on r²SCAN's lattice, with one mean-value k-point and smooth cutoffs centred on 510 eV (HSE06 and HISS) and 540 eV (DD-r²SCAN and r²SCAN). Each charge's start came from a search of many sites, shapes and spins in r²SCAN and HSE06. HSE06 relaxed those starts. To find two states that a downhill path joins, one charge's structure is then given the other charge and relaxed. Each method relaxed both states at those spins, and followed each along the line through the minima, with closed shells kept unpolarised. Lower electronic states were searched for at both minima's structures, and not at the other points. The points take a looser SCF tolerance than the default, which moved a test's energy by under 0.2 meV. Where the carrier leaves its orbital on the defect, the difference of the two curves is extended as a straight line. Levels have Kumagai and Oba's correction (Phys. Rev. B 89, 195205), and count from that method's own band edges. The ions beyond the cell are added, as a second vibration that a point charge displaces, to the relaxation energies, Huang–Rhys factors, light, barriers and cross-sections. Cross-sections follow Alkauskas, Yan and Van de Walle (Phys. Rev. B 90, 075202), on each method's anharmonic curves. All take HSE06's electron–phonon coupling with the bands within 26 meV of the edge, uncorrected for the cell's charge, and a point charge's Sommerfeld factor at HSE06's harmonic mean mass. That analysis is by our own code. There is no spin–orbit coupling, dispersion term, vibrational entropy or narrowing of the gap by vibrations.", "lab_check": {"result": "This kind missed most of the marks that were set before it was compared with measurements. Only its levels passed. The figures are HSE06's, mostly for Si, Ge and GaN, and no gate oxide or silicon nitride was checked.", "levels": "Passed in HSE06 and DD-r²SCAN, and missed in the other two. 55 of 57 were found, and missed by 0.13 eV on average (10% of the gap), and by up to 0.67. DD-r²SCAN's missed by 0.13, HISS's by 0.18 and r²SCAN's by 0.28. Differences within a host missed by 0.14 eV, which is 90% of their mean size, though those over 0.2 eV had the right sign in 93% of pairs. The only three in oxides (Ga₂O₃ and ZnO) were all about 0.4 eV too shallow (34 to 71% of their depth). HSE06's gaps of GaN and AlN are 8% too narrow, and the other hybrids' 5 to 16% too wide. Oxides' gaps may be further off.", "relaxation_energies": "Missed. 20 were too large by 0.17 eV on average (53% of the measured mean), as an offset and not a factor, and the other hybrids' were larger still. In GaN about 0.07 eV of that comes from how the measured ones are defined. Changes within a host were good to 28%, and those over 0.1 eV had the right sign in 96% of pairs. Ten phonon energies were 37% too low, largely as they leave out the ions beyond the cell.", "light": "Missed. All 16 energies were too low, by 0.45 eV on average (17%; DD-r²SCAN's missed by 12% and HISS's by 11%) and by up to 1.3 in ZnO, though changes over 0.2 eV within a host all had the right sign. Ten widths in GaN were within 11% on average, but their order was unreliable.", "cross_sections": "Missed badly. 30 of 44 got a value. The 16 that release under three times their relaxation energy were off by a median factor of 10, and by up to 10⁵. The other 14 were off by a median factor of about 6,000, and by up to 10¹⁰ or more, nearly all too low, as were all 7 at attractive centres.", "barriers": "Missed. The cross-sections' own had a value for only 11, which missed by 0.02 eV on average, or as much as their size. Of the 16 classical barriers on the curves, 8 were under 0.1 eV, and the rest were 0.12 to 2.3 eV. So a high barrier or a small cross-section here doesn't show that the real capture is slow."}, "known_error": "A random sample, of 69 levels of 25 defects, was repeated in HSE06 in a cell about twice as large, at one k-point. In gaps over 2 eV the levels moved by 0.3% of the gap on average, the relaxation energies by 1.5% of their mean and the barriers by 5% of theirs. In narrower gaps those were 1.3%, 7% and 27%, the last mostly in a few cases. Cross-sections typically moved under twofold, but at worst by over 10⁵ (in Ge). By the later, fuller set of those repeats, about one in nine distances between the minima, and one in seven Huang–Rhys factors, moved by 10% or more. Searching 26 crossings in all coordinates changed their barriers by about 20% of their mean, and lowered 5 by over 0.1 eV. In a small cell, VASP's HSE06 repeated 172 sums of the two relaxation energies to 0.3% of their mean in the wider gaps, and to 0.5% in the narrower. In one more it ended in another electronic state, and was 55% higher. A barrier that rests on an extended curve is rough. Searching 47 defects again, with three times the random moves, found a state that was over 0.1 eV lower at 5 of their 154 stable charges (3%), all in oxides.", "definitions": "Q is the mass-weighted distance along the straight line from the higher charge's minimum (x = 0) to the lower's (x = 1). A charge's relaxation energy is its energy at the other's structure above its own minimum. Its phonon energy is from the cell's curvature along Q about that minimum, and its Huang–Rhys factor counts the phonons in its relaxation. A barrier on the curves is the least classical energy at which the two states meet, with the carrier at its band's edge. Tunnelling or a crossing off the line can make a real activation energy far lower, and a repulsive centre's field adds to it. Marcus's is (released − λ)²/4λ, for the mean relaxation energy λ, where the two are within twofold. A capture is inverted if it releases more than the final charge's relaxation energy. Light's energies are vertical ones, between the level and that band's edge. They're given where they lie in the gap and both charges keep the carrier on the defect, and don't show that it glows. A width is at half height, for a Gaussian. It takes one vibration along the line for all those in the cell, and so is narrower than they would give wherever soft and stiff ones both take part. A cross-section is for direct capture by many phonons alone, into one final structure, and is the coefficient over √(3kT/m), with the density-of-states mass. It leaves out capture through excited or hydrogen-like states, other vibrations, Auger capture and light, so a real one can be far larger. The carrier is taken to be in its band, though many oxides trap holes by themselves. A host's atom between the sites, with an empty site beside it, has sometimes just swung aside by about 1 Å, with its bonds whole. A small v is a vacancy.", "notes_with_values_in_HSE06_unless_they_name_another_method": ["In this host HSE06 traps a hole with no defect, about 0.35 eV from its band's edge. So a defect binds one only by as much as its level is deeper than that.", "Some of these results are doubtful; see the notes after them."], "band_gap_eV": {"HSE06": 5.62, "DD-r²SCAN": 6.33, "HISS": 6.49, "r²SCAN": 4.47}, "level_above_valence_band_eV": {"HSE06": 0.86, "DD-r²SCAN": 1.29, "HISS": 1.41, "r²SCAN": 0.22}, "distance_between_the_minima_u½Å": {"HSE06": 2.97, "DD-r²SCAN": 3.06, "HISS": 3.18, "r²SCAN": 2.36}, "longest_move_of_an_atom_Å": {"HSE06": 0.21, "DD-r²SCAN": 0.21, "HISS": 0.23, "r²SCAN": 0.18}, "part_of_each_relaxation_energy_from_ions_beyond_the_cell_eV": 0.29, "states": [{"charge": 0, "net_spin_μB": 6, "structure_in_HSE06": "One Fe lies on a 7-fold site of Hf, with 7 O at 2.03 to 2.56 Å.", "relaxation_is_a_rough_one_from_an_extended_curve_in": "HSE06 and r²SCAN", "relaxation_energy_eV": {"HSE06": 1.1, "DD-r²SCAN": 1.18, "HISS": 1.41, "r²SCAN": 0.72}, "phonon_energy_meV": {"HSE06": 29, "DD-r²SCAN": 30, "HISS": 31, "r²SCAN": 27}, "Huang_Rhys_factor": {"HSE06": 31.0, "DD-r²SCAN": 33.0, "HISS": 40.0, "r²SCAN": 20.0}}, {"charge": -1, "net_spin_μB": 5, "structure_in_HSE06": "One Fe lies on a 7-fold site of Hf, with 6 O at 1.96 to 2.23 Å.", "relaxation_energy_eV": {"HSE06": 1.31, "DD-r²SCAN": 1.37, "HISS": 1.47, "r²SCAN": 1.01}, "phonon_energy_meV": {"HSE06": 32, "DD-r²SCAN": 33, "HISS": 33, "r²SCAN": 34}, "Huang_Rhys_factor": {"HSE06": 35.0, "DD-r²SCAN": 37.0, "HISS": 40.0, "r²SCAN": 25.0}}], "electron_capture": {"reaction": "Fe_Hf(0) + e⁻ → Fe_Hf(-1)", "centre": "neutral", "energy_released_eV": {"HSE06": 4.76, "DD-r²SCAN": 5.04, "HISS": 5.08, "r²SCAN": 4.25}, "barrier_rests_on_an_extended_curve_in": "HSE06, DD-r²SCAN, HISS and r²SCAN", "barrier_on_the_curves_eV": {"HSE06": "over 2.5", "DD-r²SCAN": "over 2.5", "HISS": "over 2.5"}, "Marcus's_barrier_eV": {"HSE06": "over 2.5", "DD-r²SCAN": "over 2.5", "HISS": 2.31, "r²SCAN": "over 2.5"}, "emitted_light_eV": {"HSE06": 3.45, "DD-r²SCAN": 3.67, "HISS": 3.61, "r²SCAN": 3.24}, "its_width_at_0_K_eV": {"HSE06": 0.55, "DD-r²SCAN": 0.56, "HISS": 0.57, "r²SCAN": 0.53}, "absorbed_light_that_frees_the_carrier_eV": {"DD-r²SCAN": 6.22, "HISS": 6.49}, "doubts_on_the_cross_section": "In HSE06 the capture releases over three times its relaxation energy, where one vibration gives far too little, and other routes usually take over.", "direct_multiphonon_cross_section_at_300_K_cm²": {"HSE06": "under 1e-24", "DD-r²SCAN": "under 1e-24", "HISS": "under 1e-24", "r²SCAN": "under 1e-24"}, "in_HSE06": {"coupling_eV_per_u½Å": 0.008, "coupling_taken_at": "Fe_Hf(0)", "Sommerfeld_factor_at_300_K": 1.0}}, "hole_capture": {"reaction": "Fe_Hf(-1) + h⁺ → Fe_Hf(0)", "centre": "attractive", "energy_released_eV": {"HSE06": 0.86, "DD-r²SCAN": 1.29, "HISS": 1.41, "r²SCAN": 0.22}, "barrier_rests_on_an_extended_curve_in": "HSE06, DD-r²SCAN and r²SCAN", "barrier_on_the_curves_eV": {"HSE06": 0.02, "DD-r²SCAN": 0.0, "HISS": 0.0}, "Marcus's_barrier_eV": {"HSE06": 0.02, "DD-r²SCAN": 0.0, "HISS": 0.0, "r²SCAN": 0.12}, "emitted_light_eV": {"DD-r²SCAN": 0.11}, "absorbed_light_that_frees_the_carrier_eV": {"HSE06": 2.17, "DD-r²SCAN": 2.66, "HISS": 2.88, "r²SCAN": 1.23}, "doubts_on_the_cross_section": "A value over 1.7e-14 cm² passes what s-wave scattering allows at 300 K, so it only shows that the capture is very fast.", "direct_multiphonon_cross_section_at_300_K_cm²": {"HSE06": 2.5e-13, "DD-r²SCAN": 4.5e-13, "HISS": 4.7e-13, "r²SCAN": 8.7e-15}, "its_range_among_the_hybrids_in_decades": 0.3, "in_HSE06": {"coupling_eV_per_u½Å": 0.041, "coupling_taken_at": "Fe_Hf(0)", "Sommerfeld_factor_at_300_K": 9.0, "coefficient_at_300_K_cm³_per_s": 1.9e-06, "cross_section_cm²": {"150 K": 5.3e-13, "450 K": 1.6e-13}, "its_activation_energy_near_300_K_eV": -0.03}}, "agreement_between_methods": {"the_level_lies": {"in the gap's lower half": "HSE06, DD-r²SCAN, HISS and r²SCAN"}, "the_lower_barrier_on_the_curves_is": {"the hole's": "HSE06, DD-r²SCAN, HISS and r²SCAN"}, "the_electron's_capture_is": {"inverted": "HSE06, DD-r²SCAN, HISS and r²SCAN"}, "the_hole's_capture_is": {"not inverted": "HSE06 and r²SCAN", "inverted": "DD-r²SCAN and HISS"}, "range_of_λ_among_the_hybrids_as_percent_of_its_mean": 18}, "atoms_in_HSE06": {"orbital_that_takes_the_carrier": "By Löwdin's projections at x = 0.5 and one k-point, which can make like atoms differ, it has 63% on O6 (mostly p), 9% on O4 (mostly p) and 8% on O8 (mostly p), and 3% on the half of the atoms that is furthest from the defect.", "bonds_and_near_distances_that_change_most_Å_from_0_to_-1": ["Zr1–O6 2.325 → 2.141", "Hf1–O6 2.311 → 2.142", "O3–Fe1 2.062 → 2.230", "O6–Fe1 2.087 → 1.965", "Zr1–O10 2.210 → 2.331", "O5–Fe1 2.079 → 2.170"], "columns": "atom | place at x = 0, in Å from the defect's middle | move to x = 1, in Å | moments at x = 0 and 1, in μB | Bader charges likewise", "nearest_atoms": ["Fe1 | 0.00 0.00 0.00 | -0.07 -0.19 -0.05 | 4.24 4.25 | 1.97 1.97", "O1 | 0.38 -1.08 1.68 | 0.00 -0.02 0.00 | 0.13 0.12 | -1.32 -1.33", "O2 | -1.49 0.91 1.06 | -0.02 -0.03 -0.02 | 0.10 0.08 | -1.35 -1.36", "O3 | 1.13 1.29 1.15 | -0.01 -0.02 -0.01 | 0.10 0.06 | -1.35 -1.36", "O4 | 1.51 -1.12 -0.86 | 0.06 -0.01 -0.02 | 0.16 0.10 | -1.32 -1.34", "O5 | 0.89 1.28 -1.38 | -0.03 -0.04 -0.01 | 0.10 0.08 | -1.37 -1.37", "O6 | -1.04 -1.60 -0.85 | -0.01 -0.10 0.00 | 0.85 0.14 | -0.84 -1.34", "O7 | -1.83 0.99 -1.49 | -0.04 0.04 -0.02 | 0.05 0.02 | -1.34 -1.34", "O8 | -3.60 -1.11 -0.88 | -0.10 0.02 0.00 | 0.07 0.00 | -1.35 -1.38", "Zr1 | -0.47 -2.79 -2.77 | -0.02 0.07 0.12 | 0.01 0.01 | 2.73 2.74", "Hf1 | -2.85 -2.82 -0.09 | 0.07 0.07 -0.04 | 0.01 0.01 | 2.77 2.77", "O9 | 4.19 -1.75 -0.89 | 0.03 -0.01 0.00 | 0.01 0.00 | -1.38 -1.38", "O10 | 1.10 -3.78 -3.97 | 0.02 -0.01 0.01 | 0.00 0.00 | -1.39 -1.39"]}, "curves_in_HSE06": {"columns": "x | Q in u½Å | the cell's energy in eV above its own minimum, of Fe_Hf(0) | of Fe_Hf(-1). Brackets mark a point that the curve leaves out, as one charge's electrons are changing their state there or before it, and a dash one that wasn't obtained.", "points": ["-1.65 | -4.90 | 2.608 | (6.404)", "-1.22 | -3.62 | 1.405 | 4.669", "-0.80 | -2.39 | 0.604 | 3.149", "-0.40 | -1.18 | 0.145 | 1.934", "0.00 | 0.00 | 0.000 | 1.020", "0.25 | 0.74 | 0.056 | 0.585", "0.50 | 1.49 | 0.219 | 0.265", "0.75 | 2.23 | 0.470 | 0.068", "1.00 | 2.97 | (0.745) | 0.000", "1.36 | 4.05 | (0.955) | 0.151", "1.72 | 5.10 | – | 0.616", "2.06 | 6.14 | – | 1.418", "2.41 | 7.18 | – | 2.621"]}, "host_crystal": {"primitive_cell_Å": ["0.0000 5.0511 0.0000", "-0.0077 0.0000 5.0781", "5.2654 0.0000 -0.0080"], "supercell_matrix": [[-2, 1, -1], [1, -2, -1], [-1, -2, 1]], "nearest_image_Å": 12.5, "means_over_directions_in_r²SCAN": {"optical_permittivity": 4.88, "static_permittivity": 23.6, "mean_longitudinal_optical_phonon_meV": 83}, "masses_of_one_band_and_valley_in_HSE06": {"electron": {"density_of_states": 1.8, "harmonic_mean": 1.8}, "hole": {"density_of_states": 2.5, "harmonic_mean": 1.7}}}, "notes_on_the_results": {"notes_with_values_in_HSE06_unless_they_name_another_method": ["The search for starts, in HSE06 or r²SCAN, met a state well under its own lowest Fe_Hf(0), at this charge or another, in which the host had rearranged further or another defect had formed. That state wasn't taken as a start.", "In the search for starts Fe_Hf(0) had another spin within 0.1 eV, so its spin is undecided.", "In r²SCAN the search's lowest Fe_Hf(0) had a net spin of 4 μB, but that method's values here are at HSE06's spin.", "In DD-r²SCAN the carrier changes its orbital on the defect between the minima. The curves keep to one orbital, so barriers beyond that change are less sure."]}, "run_times": ["HSE06 relaxation and search for lower electronic states in our DFT code, 3 runs (144 atoms): 35 to 39 s each on one H100.", "HSE06 in our DFT code: both charges' relaxations, the points of both curves, and the searches for lower electronic states (144 atoms): 278 s on one H100.", "HSE06 relaxation of the perfect supercell, and band edges in the primitive cell, in our DFT code (144 atoms): 24 s on one H200.", "HSE06 electron–phonon couplings with the band edges in our DFT code (144 atoms): 186 s on one H100.", "DD-r²SCAN in our DFT code: both charges' relaxations, the points of both curves, and the searches for lower electronic states (144 atoms): 350 s on one H100.", "DD-r²SCAN relaxation of the perfect supercell, and band edges in the primitive cell, in our DFT code (144 atoms): 24 s on one H200.", "HISS in our DFT code: both charges' relaxations, the points of both curves, and the searches for lower electronic states (144 atoms): 337 s on one H100.", "HISS relaxation of the perfect supercell, and band edges in the primitive cell, in our DFT code (144 atoms): 34 s on one H200.", "r²SCAN in our DFT code: both charges' relaxations, the points of both curves, and the searches for lower electronic states (144 atoms): 1,470 s on 32 vCPUs (AMD EPYC 9755).", "r²SCAN relaxation of the perfect supercell, and band edges in the primitive cell, in our DFT code (144 atoms): 17 s on 32 vCPUs (AMD EPYC)."]}